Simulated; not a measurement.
{"formula": "NiPuF6", "space_group": "R-3", "property": "refractive index and optical absorption", "method": {"name": "r²SCAN+U by independent particles, moved to HSE06's gap, without excitons, local fields, phonons or spin–orbit coupling", "program": "dft", "known_error": "We have no test on magnets, and in our tests on 54 other crystals with direct gaps over 1.2 eV, it missed the refractive index measured below the gap by 3% on average."}, "notes": ["Spin–orbit coupling, which is left out, splits a partly filled f shell, and may change the gap and this spectrum markedly.", "The onsets share the error of HSE06's gap. We have no test on such magnets, and in our tests on four magnetic dioxides of actinides HSE06 missed the measured gap by 0.3 eV on average.", "Coordinates of k are in the reciprocal axes of the conventional cell.", "The remaining notes are on the crystal's structure and ground state.", "A partly filled 5f shell has several states in r²SCAN, and a calculation can end in one that is up to 0.1 eV per atom above the lowest, with another gap and another ranking of the magnetic orders.", "r²SCAN puts the filled 5f levels of plutonium too high and the empty ones too low, so the real gap may be much wider than r²SCAN's, as it was by 1.5 to 2 eV in our tests of three dioxides.", "r²SCAN+U can choose the wrong magnetic order, or give one to a crystal that really has none."], "caution": "Some of these results are doubtful; see the notes after them.", "structure": {"cell": {"a": 5.179, "c": 15.034}, "sites": [["Ni", "3a", 0, 0, 0], ["Pu", "3b", 0, 0, 0.5], ["F", "18f", 0.015, 0.367, 0.7459]], "relaxed_in": "r²SCAN+U (U = 2.4 eV on Ni)", "starting_structure": "a calculated one from the Alexandria database"}, "values": {"refractive_index_at_long_wavelengths": 1.57, "electronic_permittivity": 2.47, "refractive_index_at_589_nm": 1.59, "refractive_index_at_589_nm_by_polarisation": {"across c": 1.57, "along c": 1.62}, "birefringence_at_long_wavelengths": 0.042, "birefringence_at_589_nm": 0.046, "abbe_number": 47, "onset_of_direct_absorption_at_1_per_μm_eV": 3.82, "onset_above_band_gap_eV": 0.25, "onset_of_direct_absorption_at_10_per_μm_eV": 5.16, "direct_absorption_at_589_nm_per_μm": 0, "efficiency_of_an_ideal_solar_cell_0.5_μm_thick_by_direct_absorption_percent": 0.2}, "ground_state": {"method": "r²SCAN+U", "program": "dft", "energy_above_hull_meV_per_atom": 56, "magnetic_order": "ferrimagnetic"}, "notes_on_the_results": {"notes": ["Every transition is moved up by 2.04 eV, which makes the least direct gap 3.59 eV, as in HSE06. That is also its band gap, to within 0.02 eV.", "The transition across r²SCAN+U's least direct gap, at the zone-boundary point k = (0, 0.5, 1), is forbidden or nearly so: its Kane energy 2|p|²/m is under 0.01 eV. No transition at that point up to 3.0 eV higher has a mean Kane energy of 1 eV.", "Some polarisation reaches 1 per μm at 3.59 eV, but from 3.90 to 4.13 eV none does, and only at 4.15 eV do they all. By axis, it is first reached at 4.13 eV across c and 3.59 eV along c. In between, the strongest absorption falls back to 0.00 per μm, at 4.01 eV.", "Up to 11 eV, the mean ε₂, smoothed by 0.1 eV, has 5 peaks, of which the lowest in energy and the most prominent are 0.24 at 4.7 eV, 0.77 at 5.2 eV, 1.5 at 7.0 eV and 2.9 at 9.3 eV.", "The shift exceeds the gap that it corrects, so the strength of the absorption near the edge is uncertain. Where that absorption is strong, the index is uncertain too, even at long wavelengths. In a magnet one shift for all transitions is crude, and those within an ion's own shell, which colour many such crystals, are missing. With Pu, spin–orbit coupling could lower the edge by anything from almost nothing to about 1.2 eV, and no value from this spectrum is corrected for that. If p, d or f levels of Pu form a band edge, spin–orbit coupling mixes them, which can brighten a weak or forbidden transition, though not one that parity forbids, and can shrink the spread between polarisations. r²SCAN+U misplaces the f levels of Pu, so the transitions from or to them are unreliable.", "A weaker band lies below the main absorption, and the onset at 1 per μm may be either's.", "The remaining notes are on the crystal's structure and ground state.", "The ground state's moments on plutonium are the spins alone, without the orbital moments that spin–orbit coupling brings. The real moments on plutonium, and their order, may be quite different, or they may vanish."]}, "run_times": {"this_property": ["HSE06 single point, 2 runs (8 atoms, 4×4×4 k-mesh, spin-polarised): 56 to 66 s each on 16 vCPUs (AMD EPYC).", "PBEsol+U single point, 2 runs (8 atoms, 25 k-points, spin-polarised): 5 to 6 s each on 4 vCPUs (Intel Xeon).", "PBEsol+U search for the lowest filling of the orbitals (8 atoms, 25 k-points, spin-polarised, light settings): 27 s on 4 vCPUs (Intel Xeon).", "r²SCAN+U single point with independent-particle optics, 2 runs (8 atoms, 400 k-points, spin-polarised): 5.4 min (1 k-point for the optics, 30 empty bands) and 11 min (43 empty bands, k·p interpolation between the k-points) on 4 vCPUs (Intel Xeon).", "Together these used 99 vCPU-minutes."]}}